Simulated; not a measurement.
{"material": "amorphous Al₀.₆Ga₀.₄O₁.₅ on 4H-SiC", "family": "amorphous insulators on GaN and silicon carbide", "design": {"channel": "4H-SiC", "host": "Al", "guest": "Ga", "share": 0.4, "nitrogen": 0}, "what": "one cell of amorphous Al₀.₆Ga₀.₄O₁.₅", "formula": "Al30Ga20O75", "method": "Quenched from the melt with the learned potential PET-MAD, which also gave the vibrations, and relaxed with its cell in r²SCAN (our DFT code). The gap with vibrations is from one snapshot, so its difference from the gap at rest is noisy. A gap is at Γ. It passes over one filled level for every 20 anions, and up to as many empty ones that are spread over fewer than ten atoms. The optical permittivity is from r²SCAN in VASP.", "check_against_measurements": {"summary": "Barriers for holes were compared with 18 photoemission values from three groups, mostly of simple oxides on GaN. A change of insulator within one group's values was 0.63 eV off, against 1.03 eV for predicting no change, but among the metal oxides alone it was hardly better than predicting no change. Barriers for electrons failed the same check (1.6 eV off, no better than no change), and oxynitrides, the interface's own dipole and the other properties are unchecked.", "properties": {"barrier for holes": {"bar": "missed, with an error in a change of 0.63 eV, where 0.5 was allowed and predicting no change gives 1.03", "least_change_taken_as_resolved": "0.65 eV"}}, "failed": {"barrier for electrons": "an error in a change of 1.63 eV, against a bar of 0.50 and 1.60 for predicting no change"}}, "known_limit": "Against 12 measured cases on GaN and SiC, ten of this method's conduction edges were within about 0.8 eV, as often high as low. MgO's was about 3 eV too low, and that of an oxide of Al and Ti 1.5 eV too high. So a change in the barrier for electrons between insulators was no better than predicting none.", "caveats": ["By our own rule, a cell is partly crystallised if its cations' strongest Bragg peak is over half a perfect crystal's. Glassy ones have 0.15 to 0.4 of it, and some lie between.", "The hybrid's gaps of these glasses can miss those of real films by about 2 eV either way. Silica's is 9.9 eV against a measured 8.9 (Afanas'ev and Stesmans, 2000), and MgO's barriers on GaN are 2.3 eV for holes and 0.1 for electrons, against a measured 1.2 and 2.8 (Supardan and colleagues, 2019)."], "quench_ps": 14.4, "partly_crystallised": false, "density_g_cm3": 3.704, "optical_permittivity_zz": 2.898, "gap_ev": {"r2scan": 3.49, "hse06": 4.629, "dielectric_dependent_pbe0": 6.339, "dielectric_dependent_pbe0_with_vibrations": 6.043}, "cations": {"Al": {"anions_around": 4.267, "median_bond_angstrom": 1.787}, "Ga": {"anions_around": 4.5, "median_bond_angstrom": 1.886}}, "largest_force_left_ev_angstrom": 0.017, "structure_from_learned_potential": {"lattice_angstrom": [[11.533, 0.0, 0.0], [0.0, 11.533, 0.0], [0.0, 0.0, 11.533]], "sites_fractional": [["Ga", 0.38, 0.8702, 0.9499], ["O", 0.8302, 0.2928, 0.6086], ["O", 0.2674, 0.4122, 0.422], ["O", 0.0451, 0.822, 0.0547], ["O", 0.2664, 0.5577, 0.2157], ["O", 0.3762, 0.1673, 0.5022], ["O", 0.6707, 0.8288, 0.2118], ["Ga", 0.8479, 0.593, 0.343], ["O", 0.7336, 0.5842, 0.8272], ["O", 0.6497, 0.6727, 0.0404], ["O", 0.6339, 0.101, 0.9035], ["O", 0.3871, 0.2768, 0.7275], ["O", 0.3, 0.6471, 0.4253], ["O", 0.4011, 0.3022, 0.9835], ["Al", 0.7628, 0.6076, 0.9716], ["O", 0.8816, 0.7004, 0.9686], ["Al", 0.0124, 0.8176, 0.3216], ["Al", 0.1389, 0.18, 0.2117], ["Ga", 0.1411, 0.417, 0.5268], ["Ga", 0.3543, 0.9297, 0.6129], ["O", 0.7452, 0.0607, 0.26], ["Ga", 0.7704, 0.0026, 0.8455], ["Ga", 0.505, 0.4105, 0.0659], ["Al", 0.6307, 0.4334, 0.3312], ["Ga", 0.5358, 0.1816, 0.4614], ["Ga", 0.6146, 0.8786, 0.5433], ["Al", 0.1612, 0.7825, 0.9605], ["O", 0.5663, 0.3063, 0.5764], ["O", 0.6739, 0.488, 0.6521], ["Al", 0.9858, 0.4557, 0.9806], ["Al", 0.386, 0.7811, 0.4236], ["Al", 0.8938, 0.0901, 0.3003], ["O", 0.2214, 0.9128, 0.9132], ["O", 0.0164, 0.3522, 0.4384], ["Ga", 0.5958, 0.7158, 0.2943], ["Ga", 0.6588, 0.4422, 0.8225], ["Al", 0.9368, 0.7578, 0.8334], ["O", 0.872, 0.1424, 0.4433], ["O", 0.3481, 0.93, 0.4437], ["O", 0.0685, 0.5484, 0.3555], ["Ga", 0.2867, 0.1859, 0.634], ["O", 0.4315, 0.552, 0.0212], ["Al", 0.3457, 0.0712, 0.3807], ["O", 0.2241, 0.4174, 0.8374], ["Ga", 0.6171, 0.1584, 0.2315], ["O", 0.616, 0.2709, 0.3456], ["Al", 0.8805, 0.296, 0.4657], ["O", 0.5197, 0.9073, 0.0324], ["O", 0.2382, 0.1472, 0.0919], ["O", 0.8399, 0.1326, 0.9235], ["Ga", 0.3688, 0.6503, 0.1348], ["Al", 0.9743, 0.6886, 0.0971], ["O", 0.7811, 0.8901, 0.5285], ["Al", 0.5197, 0.0538, 0.986], ["Al", 0.2167, 0.0697, 0.9485], ["O", 0.883, 0.4479, 0.2495], ["O", 0.5009, 0.4867, 0.3783], ["O", 0.4007, 0.335, 0.1936], ["O", 0.4981, 0.4874, 0.8021], ["Al", 0.7082, 0.2296, 0.9536], ["O", 0.8135, 0.9202, 0.0633], ["O", 0.6204, 0.3677, 0.9626], ["Al", 0.572, 0.8182, 0.7671], ["Al", 0.848, 0.22, 0.7428], ["O", 0.0848, 0.7074, 0.8474], ["O", 0.9898, 0.1701, 0.2263], ["O", 0.6377, 0.7434, 0.6536], ["O", 0.9244, 0.9389, 0.2795], ["Al", 0.4209, 0.6047, 0.8721], ["Al", 0.0268, 0.4163, 0.2932], ["O", 0.8309, 0.6414, 0.4988], ["O", 0.4858, 0.0954, 0.3236], ["O", 0.4655, 0.7558, 0.8569], ["O", 0.3421, 0.771, 0.5907], ["O", 0.1472, 0.7742, 0.2731], ["Ga", 0.7756, 0.3886, 0.1354], ["O", 0.9172, 0.9086, 0.8557], ["O", 0.2968, 0.7434, 0.0255], ["Al", 0.9819, 0.1844, 0.9438], ["O", 0.6799, 0.8698, 0.8636], ["Ga", 0.7819, 0.0511, 0.5452], ["O", 0.1395, 0.3383, 0.2245], ["O", 0.0172, 0.46, 0.8258], ["Ga", 0.4677, 0.4005, 0.667], ["O", 0.8325, 0.4784, 0.0159], ["O", 0.378, 0.0463, 0.9364], ["O", 0.006, 0.3117, 0.0143], ["Ga", 0.143, 0.5576, 0.793], ["O", 0.5145, 0.1448, 0.1068], ["Al", 0.7028, 0.3708, 0.5692], ["O", 0.7471, 0.3045, 0.8164], ["O", 0.0515, 0.5649, 0.0643], ["Al", 0.8883, 0.7758, 0.5469], ["O", 0.4392, 0.7269, 0.2547], ["O", 0.8834, 0.7245, 0.6952], ["Al", 0.3762, 0.2117, 0.1046], ["O", 0.5426, 0.7872, 0.4343], ["O", 0.7634, 0.3984, 0.432], ["O", 0.2205, 0.1176, 0.319], ["O", 0.2642, 0.0371, 0.6766], ["O", 0.2029, 0.2004, 0.8601], ["O", 0.5101, 0.9215, 0.6685], ["O", 0.7394, 0.2368, 0.109], ["O", 0.6905, 0.5903, 0.3153], ["Al", 0.2934, 0.6344, 0.6331], ["Al", 0.1088, 0.3194, 0.7881], ["O", 0.9901, 0.2243, 0.7916], ["Al", 0.9568, 0.9391, 0.001], ["Al", 0.3784, 0.5148, 0.4458], ["O", 0.393, 0.5207, 0.5951], ["Al", 0.1831, 0.6387, 0.3197], ["O", 0.9161, 0.7091, 0.242], ["O", 0.6273, 0.0541, 0.5124], ["O", 0.6257, 0.433, 0.1766], ["Ga", 0.7482, 0.6296, 0.6644], ["O", 0.8028, 0.0776, 0.7014], ["O", 0.157, 0.5524, 0.6218], ["Ga", 0.6609, 0.8278, 0.0333], ["Ga", 0.2782, 0.4037, 0.2586], ["Al", 0.7855, 0.921, 0.2132], ["O", 0.0064, 0.8131, 0.4695], ["O", 0.1613, 0.2979, 0.6364], ["Al", 0.3192, 0.303, 0.8617], ["O", 0.0553, 0.0578, 0.9891], ["O", 0.2933, 0.6289, 0.7884]]}, "structure_after_r2scan": {"lattice_angstrom": [[11.674, 0.384, 0.021], [0.384, 11.265, 0.234], [0.021, 0.234, 11.622]], "sites_fractional": [["Ga", 0.3774, 0.8718, 0.953], ["O", 0.839, 0.2873, 0.6076], ["O", 0.275, 0.4048, 0.4372], ["O", 0.0405, 0.8215, 0.049], ["O", 0.2769, 0.5455, 0.2294], ["O", 0.378, 0.1664, 0.5163], ["O", 0.6684, 0.8425, 0.214], ["Ga", 0.8277, 0.5968, 0.3327], ["O", 0.7284, 0.5869, 0.8287], ["O", 0.6638, 0.6778, 0.0465], ["O", 0.6204, 0.1088, 0.9268], ["O", 0.3832, 0.2706, 0.7339], ["O", 0.301, 0.652, 0.4257], ["O", 0.4093, 0.269, 0.9893], ["Al", 0.7691, 0.6101, 0.9675], ["O", 0.8878, 0.6957, 0.9584], ["Al", 0.0063, 0.8116, 0.3142], ["Al", 0.0999, 0.233, 0.1468], ["Ga", 0.1353, 0.4365, 0.525], ["Ga", 0.337, 0.9352, 0.6074], ["O", 0.7456, 0.0759, 0.2424], ["Ga", 0.7781, 0.9858, 0.8229], ["Ga", 0.5058, 0.3928, 0.0635], ["Al", 0.6275, 0.4158, 0.3305], ["Ga", 0.5373, 0.1798, 0.4954], ["Ga", 0.6067, 0.8868, 0.5344], ["Al", 0.1616, 0.7823, 0.9616], ["O", 0.571, 0.3086, 0.5918], ["O", 0.6826, 0.4948, 0.6491], ["Al", 0.0, 0.4634, 0.9868], ["Al", 0.3782, 0.7878, 0.4246], ["Al", 0.8916, 0.0962, 0.289], ["O", 0.2116, 0.9178, 0.9159], ["O", 0.0153, 0.3494, 0.4451], ["Ga", 0.5858, 0.7282, 0.2886], ["Ga", 0.6582, 0.4456, 0.8189], ["Al", 0.9456, 0.7487, 0.8243], ["O", 0.8715, 0.1366, 0.4338], ["O", 0.3215, 0.94, 0.4353], ["O", 0.0865, 0.5436, 0.381], ["Ga", 0.2766, 0.1939, 0.6427], ["O", 0.4416, 0.5484, 0.0221], ["Al", 0.3624, 0.082, 0.3879], ["O", 0.2258, 0.4119, 0.8537], ["Ga", 0.5928, 0.1289, 0.2654], ["O", 0.5931, 0.2552, 0.3614], ["Al", 0.8836, 0.29, 0.4647], ["O", 0.5163, 0.9064, 0.0292], ["O", 0.2226, 0.1561, 0.0866], ["O", 0.8328, 0.1174, 0.8909], ["Ga", 0.3699, 0.638, 0.1405], ["Al", 0.9723, 0.6907, 0.0937], ["O", 0.7783, 0.8818, 0.5068], ["Al", 0.5031, 0.0652, 0.9992], ["Al", 0.2032, 0.0719, 0.9538], ["O", 0.8889, 0.4535, 0.2546], ["O", 0.4991, 0.481, 0.3723], ["O", 0.4072, 0.3467, 0.1812], ["O", 0.5001, 0.4868, 0.8021], ["Al", 0.7075, 0.2253, 0.9396], ["O", 0.8105, 0.9194, 0.0547], ["O", 0.6281, 0.3679, 0.9661], ["Al", 0.5632, 0.829, 0.7617], ["Al", 0.8512, 0.2088, 0.7435], ["O", 0.0938, 0.7088, 0.8476], ["O", 0.9858, 0.1879, 0.2297], ["O", 0.6398, 0.7572, 0.6513], ["O", 0.9229, 0.9428, 0.2659], ["Al", 0.4234, 0.6078, 0.8752], ["Al", 0.0301, 0.4255, 0.3081], ["O", 0.8319, 0.634, 0.4873], ["O", 0.5096, 0.0477, 0.3716], ["O", 0.4651, 0.7598, 0.8544], ["O", 0.337, 0.7748, 0.5865], ["O", 0.1387, 0.7674, 0.2618], ["Ga", 0.7953, 0.3817, 0.1326], ["O", 0.923, 0.901, 0.8481], ["O", 0.2987, 0.7374, 0.0235], ["Al", 0.9453, 0.1999, 0.9612], ["O", 0.674, 0.8754, 0.8527], ["Ga", 0.7934, 0.0394, 0.5374], ["O", 0.1386, 0.3544, 0.2272], ["O", 0.0233, 0.4725, 0.8343], ["Ga", 0.4627, 0.3955, 0.6787], ["O", 0.8479, 0.4809, 0.0184], ["O", 0.3658, 0.0438, 0.9441], ["O", 0.0328, 0.31, 0.0235], ["Ga", 0.155, 0.5576, 0.797], ["O", 0.498, 0.12, 0.1402], ["Al", 0.7059, 0.3688, 0.5755], ["O", 0.7307, 0.2964, 0.7972], ["O", 0.06, 0.5653, 0.0722], ["Al", 0.889, 0.7641, 0.5348], ["O", 0.4329, 0.7321, 0.2479], ["O", 0.8861, 0.7181, 0.6882], ["Al", 0.3612, 0.2048, 0.1359], ["O", 0.533, 0.7927, 0.4319], ["O", 0.7528, 0.3826, 0.4295], ["O", 0.3077, 0.1869, 0.2854], ["O", 0.2388, 0.0428, 0.6658], ["O", 0.1995, 0.196, 0.853], ["O", 0.4903, 0.9277, 0.6579], ["O", 0.8183, 0.2457, 0.0484], ["O", 0.6767, 0.5883, 0.3028], ["Al", 0.2944, 0.6367, 0.6331], ["Al", 0.104, 0.3237, 0.7973], ["O", 0.9755, 0.2487, 0.8128], ["Al", 0.9508, 0.9433, 0.9906], ["Al", 0.3803, 0.5112, 0.4453], ["O", 0.3962, 0.5201, 0.5936], ["Al", 0.1905, 0.6348, 0.3214], ["O", 0.9104, 0.7101, 0.2367], ["O", 0.6376, 0.0562, 0.5485], ["O", 0.6477, 0.3889, 0.1823], ["Ga", 0.749, 0.6338, 0.6672], ["O", 0.8267, 0.0646, 0.6868], ["O", 0.1607, 0.5635, 0.6279], ["Ga", 0.6616, 0.8363, 0.0303], ["Ga", 0.2871, 0.3725, 0.2803], ["Al", 0.7849, 0.9261, 0.2039], ["O", 0.0051, 0.8066, 0.4613], ["O", 0.153, 0.3141, 0.6448], ["Al", 0.3193, 0.2853, 0.872], ["O", 0.036, 0.0684, 0.9964], ["O", 0.3004, 0.6273, 0.7871]]}, "run_times": ["r²SCAN and HSE06 on the channel's crystal in our DFT code (8 atoms): 8 s on 16 vCPUs (Intel Xeon).", "melt, quench and vibrations of the glass with PET-MAD, 6 runs (125 atoms): 2,132 to 4,314 s each on 4 vCPUs (AMD EPYC).", "r²SCAN relaxation of the glass in our DFT code, 6 runs (125 atoms): 94 to 353 s each on 16 vCPUs (AMD EPYC, Intel Xeon).", "levels of the glass in our DFT code, once with HSE06 and twice with dielectric-dependent PBE0, 6 runs (125 atoms): 272 to 484 s each on 16 vCPUs (AMD EPYC, Intel Xeon).", "melt and quench of the insulator on the channel with PET-MAD, 10 runs (295 atoms): 726 to 2,389 s each on 16 vCPUs (AMD EPYC, Intel Xeon).", "r²SCAN relaxation of the stack in our DFT code, 10 runs (391 atoms): 190 to 354 s each on 16 vCPUs (Intel Xeon)."]}